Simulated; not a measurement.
{"formula": "Sc3Fe2Si4", "space_group": "C2/m", "property": "magnetic ground state among collinear orders", "method": {"name": "r²SCAN", "program": "dft", "known_error": "On metals of V to Ni other than oxides and halides in our tests, it told rightly whether a magnet has a net moment or is an antiferromagnet in 82 of 96, made strong magnets' net moments 14% too large on average, and gave moments to 13 of 22 that have no magnetic order. Its competing phases and elements may have used any of our builds. Put on one zero, their energies agreed within 0.13 meV per atom in nine of ten, but about one magnetic run in fifty ended in another state."}, "notes": ["The moments are spins alone, and a site's is that within a sphere whose radius is about 0.4 of its atom's shortest bond.", "A label such as Sc2 counts that element's sites, in the structure's order.", "r²SCAN puts the magnetic metals Cr, Fe and Co too low in energy beside many of their compounds, so one that has been made can seem unstable, most of all where that element is among its competing phases.", "Plain r²SCAN's moments in the antiferromagnetic metals that we tested were about right where the measured ones are large, but 1 to 2 μB too high where those are about 2 μB or less. Plain r²SCAN also gives moments, small or large, to many metals that have no magnetic order."], "caution": "Some of these results are doubtful; see the notes after them.", "values": {"magnetic_order": "antiferromagnetic", "kind_of_order_is_decided_in_this_method": true, "net_moment_μB_per_formula_unit": 0.0, "site_moments_μB": {"Sc2": [0.08, -0.08], "Fe": [1.66, -1.66]}, "list_of_orders": [{"order": "the ground state's order (spins opposed in half of the Fe–Fe pairs at 2.90 Å, none at 4.69 Å, none at 5.42 Å and all at 5.94 Å)", "energy_meV_per_magnetic_atom": -56}, {"order": "spins opposed in half of the Fe–Fe pairs at 2.90 Å, all at 4.69 Å, all at 5.42 Å and none at 5.94 Å", "energy_meV_per_magnetic_atom": -50}, {"order": "spins opposed in half of the Fe–Fe pairs at 2.90 Å, none at 4.69 Å, all at 5.42 Å and all at 5.94 Å", "energy_meV_per_magnetic_atom": -49}, {"order": "spins opposed in half of the Fe–Fe pairs at 2.90 Å, none at 4.69 Å, none at 5.42 Å and none at 5.94 Å", "energy_meV_per_magnetic_atom": -48}, {"order": "spins opposed in all of the Fe–Fe pairs at 2.90 Å, all at 4.69 Å, none at 5.42 Å and all at 5.94 Å (1.3 μB on Fe)", "energy_meV_per_magnetic_atom": -48}, {"order": "parallel spins (0.6 μB on Fe)", "energy_meV_per_magnetic_atom": 0}]}, "structure": {"cell": {"a": 9.889, "b": 3.973, "c": 7.594, "beta": 108.58}, "sites": [["Sc", "2a", 0, 0, 0], ["Sc", "4i", 0.3733, 0, 0.3092], ["Fe", "4i", 0.3201, 0, 0.6471], ["Si", "4i", 0.0948, 0, 0.4118], ["Si", "4i", 0.2816, 0, 0.9258]], "relaxed_in": "r²SCAN", "starting_structure": "a calculated one from the Alexandria database"}, "ground_state": {"method": "r²SCAN", "program": "dft", "energy_above_hull_meV_per_atom": 50}, "notes_on_the_results": {"notes": ["By their coarse meshes of k-points, the list's energies can be several meV off.", "Spins are opposed in half of the Fe–Fe pairs at 2.98 Å and in all at 3.97 Å. The spins form (110) layers 1.3 to 2.3 Å apart, two up and two down.", "This is the lowest state found from 20 collinear starts. The list's distances and energies, per Fe, are from rougher runs with fewer k-points, on the structure relaxed from parallel spins. With the two compared states relaxed and with the full k-points, this state lies 71 meV per Fe below parallel spins. The list leaves out further states, from −45 up.", "In its magnetic order, a distortion shifts atoms by up to 0.02 Å, which is averaged out in the structure that is given."]}}